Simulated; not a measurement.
{"formula": "Sr3YSn6", "space_group": "R-3c", "property": "plasma frequency and Fermi velocity", "method": {"name": "r²SCAN", "program": "The DFT code and BoltzTraP2 26.3.1", "known_error": "In our tests on 28 metals, its plasma frequencies missed the measured ones by 13% in the median and were mostly too high, most of all in the magnets Fe and FeSn, at 1.7 and 2.6 times the measured."}, "notes": ["BoltzTraP2 interpolated the bands from 278 irreducible k-points. The sums over the Fermi surface are at 300 K, without spin–orbit coupling. The plasma frequency is Drude's, unscreened. All electrons are taken to have one mean free path λ, which isn't calculated. Correlations that make electrons heavier are left out."], "values": {"plasma_frequency_eV": 2.06, "rms_fermi_velocity_1e5_m_per_s": 3.05, "resistivity_times_mean_free_path_1e-16_ohm_m2": 39.1, "lowest_plasma_frequency_eV": 1.72, "highest_plasma_frequency_eV": 2.2, "resistivity_times_mean_free_path_along_best_axis_1e-16_ohm_m2": 35.8, "resistivity_times_mean_free_path_along_worst_axis_1e-16_ohm_m2": 47.9}, "structure": {"cell": {"a": 13.051, "c": 12.844}, "sites": [["Sr", "18e", 0.4335, 0, 0.25], ["Y", "6b", 0, 0, 0], ["Sn", "36f", 0.0655, 0.2138, 0.3449]], "relaxed_in": "r²SCAN", "starting_structure": "a calculated one from the Alexandria database"}, "ground_state": {"method": "r²SCAN", "program": "dft", "energy_above_hull_meV_per_atom": 69, "magnetic_order": "none"}, "notes_on_the_results": {"notes": ["The plasma frequency is 2.20 eV in the ab plane and 1.72 along c, with a root mean square of 2.06. On their own k-mesh, these sums have 0.55 states per eV and atom at the Fermi level.", "The resistivity times λ is 35.8 × 10⁻¹⁶ Ω m² in the ab plane and 47.9 along c, with a harmonic mean of 39.1."]}, "run_times": {"this_property": ["r²SCAN single point with band energies, 7 runs (20 atoms, 108 k-points): from 30 s (bands at 47 k-points) to 1.8 min (bands at 320 k-points) on 16 vCPUs (Intel Xeon), summing to 8.9 min.", "BoltzTraP2, band interpolation and Boltzmann transport, 4 runs (20 atoms, 7 bands): from 3 s (23 irreducible k-points) to 4 s (125 irreducible k-points) on 4 vCPUs (Intel Xeon), summing to 14 s.", "Together these used 2.4 vCPU-hours."]}}